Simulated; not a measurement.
{"formula": "LiV2O5", "space_group": "Pmn2_1", "property": "magnetic ground state among collinear orders", "method": {"name": "r²SCAN+U (U = 1 eV on V)", "program": "dft", "known_error": "On oxides and halides with a U in our tests, it told rightly whether a magnet has a net moment or is an antiferromagnet in 158 of 184, missed measured ordered moments by 0.3 μB on average, and gave an order to 10 of 11 that really have none. Its competing phases and elements may have used any of our builds. Put on one zero, their energies agreed within 0.13 meV per atom in nine of ten, but about one magnetic run in fifty ended in another state."}, "notes": ["The moments are spins alone, and a site's is that within a sphere whose radius is about 0.4 of its atom's shortest bond.", "A label such as V1 counts that element's sites, in the structure's order.", "A U can give moments to a compound with one d electron that really has none, as it does the metal SrVO₃, and VO₂, whose ions really pair."], "caution": "Some of these results are doubtful; see the notes after them.", "values": {"magnetic_order": "antiferromagnetic", "kind_of_order_is_decided_in_this_method": true, "net_moment_μB_per_formula_unit": 0.0, "site_moments_μB": {"V1": [0.64, -0.64], "V2": [0.08, -0.08], "O1": [0.08, -0.08], "O5": [0.04, -0.04]}, "list_of_orders": [{"order": "the ground state's order (spins opposed in all of the V1–V1 pairs at 3.52 Å, all at 4.72 Å and half at 6.10 Å)", "energy_meV_per_magnetic_atom": -14.8}, {"order": "spins opposed in all of the V1–V1 pairs at 3.52 Å, none at 4.72 Å and half at 6.10 Å", "energy_meV_per_magnetic_atom": -14.7}, {"order": "parallel spins", "energy_meV_per_magnetic_atom": 0}, {"order": "spins opposed in none of the V1–V1 pairs at 3.52 Å, all at 4.72 Å and none at 6.10 Å", "energy_meV_per_magnetic_atom": 0.4}]}, "structure": {"cell": {"a": 3.522, "b": 4.712, "c": 11.373}, "sites": [["Li", "2a", 0, 0.1918, 0], ["V", "2a", 0, 0.3599, 0.4009], ["V", "2a", 0, 0.416, 0.7009], ["O", "2a", 0, 0.0205, 0.4277], ["O", "2a", 0, 0.0791, 0.6944], ["O", "2a", 0, 0.4593, 0.2311], ["O", "2a", 0, 0.4949, 0.8761], ["O", "2a", 0, 0.5257, 0.5536]], "relaxed_in": "r²SCAN+U (U = 1 eV on V)", "starting_structure": "a calculated one from the Materials Project"}, "ground_state": {"method": "r²SCAN+U", "program": "dft", "energy_above_hull_meV_per_atom": 52}, "notes_on_the_results": {"notes": ["By their coarse meshes of k-points, the list's energies can be several meV off.", "The crystal lies 52 meV per atom above another structure of this formula, one from the Materials Project in space group Pnma.", "Spins are opposed in all of the V1–V1 pairs at 3.52 Å and in all at 4.71 Å.", "This is the lowest state found from nine collinear starts. The list's distances and energies, per magnetic atom, are from rougher runs with fewer k-points, on the structure relaxed from parallel spins. With the two compared states relaxed and with the full k-points, this state lies 15.7 meV per magnetic atom below parallel spins. The list leaves out further states, from +2.0 up. The atoms that count as magnetic here are half of the V.", "The electrons with a U may settle in several states, and this is the lowest that a search found in this cell."]}}